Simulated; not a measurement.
{"formula": "Cs2CeCu3F12", "space_group": "R-3m", "property": "effective masses", "method": {"name": "r²SCAN without spin–orbit coupling or phonons, as the bare bands' conductivity masses, averaged over each edge's carriers at 300 K", "program": "The DFT code and BoltzTraP2 26.3.1"}, "notes": ["A carrier's mass is the harmonic mean over directions.", "The distance to the next band is the least at one k-point, among the states within 0.1 eV of the edge.", "The masses are averaged over magnetic domains.", "A density-of-states mass is that of one band with both spins which would hold as many carriers.", "The moments are held in their order, which a real crystal may have lost at 300 K. Another order, even of nearly the same energy, can halve or double a heavy mass.", "Values are capped at 50 mₑ. A heavier mass is only rough, and the interpolation's noise can make it far too light.", "Coordinates of k are in the reciprocal axes of the conventional cell.", "The remaining notes are on the crystal's structure and ground state.", "r²SCAN can choose the wrong magnetic order, or give one to a crystal that really has none."], "caution": "Some of these results are doubtful; see the notes after them.", "values": {"electron_mass_mₑ": "over 50", "electron_masses_by_direction_mₑ": {"in the ab plane": "over 50", "along c": "over 50"}, "electron_density_of_states_mass_mₑ": 35, "effective_density_of_conduction_states_at_300_K_per_cm3": 5.2e+21, "conduction_bottom_at": "Γ", "distance_to_the_next_conduction_band_of_its_spin_eV": 0.19, "distance_to_the_conduction_bottom_of_the_other_spin_eV": 0.01, "hole_mass_mₑ": 17, "hole_masses_by_direction_mₑ": {"in the ab plane": 12, "along c": "over 50"}, "hole_density_of_states_mass_mₑ": 8.4, "effective_density_of_valence_states_at_300_K_per_cm3": 6.2e+20, "valence_top_at": "zone-boundary point k = (0, 0, 1.5)", "distance_to_the_next_valence_band_of_its_spin_eV": 0.04, "distance_to_the_valence_top_of_the_other_spin_eV": 0.07}, "structure": {"cell": {"a": 7.222, "c": 20.451}, "sites": [["Cs", "6c", 0, 0, 0.3976], ["Ce", "3a", 0, 0, 0], ["Cu", "9d", 0.5, 0, 0.5], ["F", "18h", 0.129, 0.871, 0.1705], ["F", "18h", 0.1491, 0.8509, 0.9454]], "relaxed_in": "r²SCAN", "starting_structure": "a calculated one from the Alexandria database"}, "ground_state": {"method": "r²SCAN", "program": "dft", "energy_above_hull_meV_per_atom": 19, "magnetic_order": "ferrimagnetic"}, "notes_on_the_results": {"notes": ["The conduction band comes within 0.02 eV of its bottom at the zone-boundary point k = (0, 0, 1.5) too.", "Electrons, whose edge lies at Γ: 20000 mₑ in the ab plane and 28000 along c, with a harmonic mean of 22000. Their band comes within 0.02 eV of that edge at the zone-boundary point k = (0, 0, 1.5), where the gap counts as direct. Their density-of-states mass, that of one band with both spins which would hold as many carriers as all their valleys do, is 35.2 mₑ. At the edge's own wavevector, the next band of its spin lies 0.19 eV higher. Among the states within 0.1 eV of the edge, that vertical distance is no smaller. The other spin's edge lies about 0.01 eV higher.", "Holes, whose edge lies at the zone-boundary point k = (0, 0, 1.5): 11.6 mₑ in the ab plane and 170 along c, with a harmonic mean of 16.8. Their density-of-states mass, that of one band with both spins which would hold as many carriers as all their valleys do, is 8.44 mₑ. At the edge's own wavevector, the next band of its spin lies 0.24 eV lower. Among the states within 0.1 eV of the edge, that vertical distance falls to about 0.04 eV. The other spin's edge lies about 0.07 eV lower.", "The gap of these bands, 0.83 eV, is well under HSE06's, 3.25, but HSE06 can overstate the gaps of such compounds, so either may be the nearer.", "The conduction band may be cerium's 4f, which r²SCAN misplaces.", "The remaining notes are on the crystal's structure and ground state.", "A non-collinear magnetic order, of which none was calculated, is likely to be lower.", "In its magnetic order, a distortion shifts atoms by up to 0.02 Å, which is averaged out in the structure that is given.", "Without a U, the gap in r²SCAN of a compound with moments on an open d shell can be several times too narrow."], "on_the_method": {"known_error": "We have no test on magnets or on bands as narrow as its electrons' and holes', whose masses depend strongly on the functional, and whose real carriers often hop as small polarons."}}, "run_times": {"this_property": ["r²SCAN single point with band energies, 4 runs (18 atoms, 128 k-points, spin-polarised): from 40 s (bands at 55 k-points) to 69 s (bands at 320 k-points) on 16 vCPUs (Intel Xeon), summing to 3.7 min.", "BoltzTraP2, band interpolation and Boltzmann transport (18 atoms, 12 bands, 154 irreducible k-points): 5 s on 4 vCPUs (Intel Xeon).", "Together these used 60 vCPU-minutes."]}}